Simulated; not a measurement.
{"step": "Co(CH3N(CH2)CH2CH2N(CH3)CH3)* → Co* + CH3N(CH2)CH2CH2N(CH3)CH3*", "face": "CoSi₂(110)", "about": "Part of a network of reactions for the thermal atomic layer deposition of CoSi2 on itself. The slab was cut from the crystal at rev-vdW-DF2's lattice (a = 5.349 Å), and is 7.6 Å thick, with its lowest 60% of atoms held and Co and Si outermost. In rev-vdW-DF2 its surface energy is 16% above that of the lowest face that was tried, (111), at chemical potentials midway between those of the film's equilibria with its two neighbouring solids. In rev-vdW-DF2's tests of this slab with Cl, CO and an adatom, a finer k-mesh than the energies' moved an energy of adsorption by up to 0.03 eV (1.8%), a wider cell (where the site was the same) by 0.02 eV (1.3%), and more held layers by 0.03 eV (1.8%), where the percentages are of those energies' mean size.", "method": "Plane-wave PAW DFT in our DFT code. rev-vdW-DF2 made the structures and vibrations, from starts that learned potentials proposed, and r²SCAN+rVV10, optB88-vdW and RPBE are single points on those structures. optB88-vdW is close kin to rev-vdW-DF2, so their agreement shows little, and RPBE has no dispersion, so it binds large fragments too weakly. A star marks what is adsorbed. Each fragment is alone in its cell on a clean face, where a film that grows is crowded and rough. Energies are electronic, with no zero-point energy unless they say so. The slab is Co30Si60, with its lowest 54 atoms held, in a cell of 1.21 nm² by 25 Å, with a dipole correction. Its k-mesh is 2×2 shifted for structures and 3×3 shifted for energies, which are extrapolated from a Gaussian smearing of 0.2 eV. Each energy had a search for lower electronic states. rev-vdW-DF2's also tested for a magnet, and the other methods have spin only where it found one. Wavenumbers are with the slab held still, so by the reduced mass the stretch of a bond to one of its atoms is too low, by up to about half where that atom is much the lighter. Reactants and products are each at their lowest found, and apart, from runs that aren't among those timed here. Atoms count as bonded within 1.22 times the sum of their covalent radii plus 0.1 Å, and hollows of different stacking aren't told apart.", "search": "The learned potential PET-MAD began 32 scans, and refined the lowest, which it also tried at 24 other places. Another learned potential climbed from 32 copies of the lowest tops. DFT tried 2 of the lowest paths, and a lower one may exist. Moves between sites and conformers are taken to be faster than the step. One calculator jumped between all these structures, which is the likely cause of any warning on its trajectory's energy.", "known_errors": ["Against 15 barriers of small molecules on Ru, Rh, Ir and NiAl, derived from measurements (three are those of functionals that match molecular beams, one of them RPBE), the mean absolute error was 0.41 eV (46% of the mean size) in rev-vdW-DF2, 0.50 (55%) in r²SCAN+rVV10, 0.35 (39%) in optB88-vdW and 0.16 (18%) in RPBE. On average rev-vdW-DF2 put the 7 from the gas 0.56 eV (77%) too low, the 5 splittings on the surface 0.29 eV (31%) too low and the 3 recombinations 0.28 eV (22%) too high. In rev-vdW-DF2, 29 differences between them of over 0.2 eV (0.87 on average) were 58% off, and 86% had the right sign. So rev-vdW-DF2 missed our pass mark (0.2 eV and 25%, with differences under 50% off and 85% right in sign). RPBE met it. Trends between faces are barely tested. No measured case had a halogen, a precursor or a large ligand, or was on Mo or a silicide.", "In all 26 whole reactions that were checked against tabulated enthalpies (of metal halides, carbonyls and RuO₄), all four methods put the way from the gaseous precursor to the film too far uphill, by a mean 1.6 to 1.9 eV a molecule (47% to 57% of the mean size). Their spread doesn't show this error, and how it's shared among the steps is unknown.", "A random 162 steps were searched again on PET-MAD alone, about three times as hard and from another seed. In rev-vdW-DF2 its top was over 0.1 eV lower (about 14% of a typical barrier) in 24, and that much higher in 11. Only 10 of the lower ones were converged saddles that lead to the products, and those were at most 0.5 eV lower.", "As a test of the program alone, VASP made r²SCAN+rVV10 single points on the same structures for 1099 steps of smaller fragments without spin. Its barriers differed from our DFT code's by a mean 0.004 eV (0.6% of their mean size), and by at most 0.03."], "outcome": "The top is a saddle that was converged on DFT's forces, with a negative curvature along its mode. DFT relaxations from its two sides gave the structures before and after it. Those could stop at 0.05 eV/Å, so either may be a shelf and no true minimum.", "top_above_the_reactants_eV": {"rev-vdW-DF2": 0.5, "r²SCAN+rVV10": 0.65, "optB88-vdW": 0.52, "RPBE": 0.35, "range": "0.30 eV, 59% of their mean size (0.15 eV without RPBE)"}, "reaction_energy_eV": {"rev-vdW-DF2": -0.55, "r²SCAN+rVV10": -0.44, "optB88-vdW": -0.63, "RPBE": -0.62, "range": "0.19 eV, 34% of their mean size (0.19 eV without RPBE)", "signs": "agree"}, "rates": {"about": "By transition-state theory, at kT/h over the highest in free energy of the top and the two sides, with no tunnelling, diffusion or count of equivalent paths. Where two fragments meet, a constant is per site, and is to be multiplied by both coverages. The adsorbate's atoms vibrate harmonically on a rigid slab, with imaginary modes and those under 50 cm⁻¹ raised to that, which understates the entropy of what is loosely bound.", "°C": [200, 300, 400], "forward": {"rev-vdW-DF2_zero_point_change_to_the_top_eV": -0.04, "rev-vdW-DF2_prefactor_over_the_top_at_300_°C_per_s": "5.6e+12", "log10_rate_constant_per_s": {"rev-vdW-DF2": [7.8, 8.7, 9.3], "r²SCAN+rVV10": [6.2, 7.4, 8.2], "optB88-vdW": [7.6, 8.5, 9.2], "RPBE": [9.4, 10.0, 10.4], "range": [3.2, 2.6, 2.2], "range_without_RPBE": [1.6, 1.3, 1.1]}}, "backward": {"rev-vdW-DF2_zero_point_change_to_the_top_eV": -0.05, "rev-vdW-DF2_prefactor_over_the_top_at_300_°C_per_s": "6.8e+12", "log10_rate_constant_per_s": {"rev-vdW-DF2": [2.2, 4.1, 5.4], "r²SCAN+rVV10": [1.7, 3.7, 5.1], "optB88-vdW": [1.1, 3.2, 4.7], "RPBE": [3.0, 4.7, 6.0], "range": [1.9, 1.5, 1.3], "range_without_RPBE": [1.1, 0.9, 0.7]}}}, "in_rev-vdW-DF2": {"apart": {"Co(CH3N(CH2)CH2CH2N(CH3)CH3)*": "Co to 3 Co and 6 Si; C to 1 Si; N to 1 Co", "Co*": "Co to 4 Co and 6 Si", "CH3N(CH2)CH2CH2N(CH3)CH3*": "C to 1 Si; N to 1 Si"}, "along_the_path": {"before": {"eV_against_the_top_on_the_structures_mesh": -0.46, "parting_Co1–C2_Å": 2.02, "bonded": "Co to 4 Co and 6 Si; N to 1 Co (×2)"}, "top": {"eV_against_the_top_on_the_structures_mesh": 0.0, "parting_Co1–C2_Å": 2.43, "bonded": "Co to 4 Co and 6 Si; C to 1 Co; N to 1 Co"}, "after": {"eV_against_the_top_on_the_structures_mesh": -0.18, "parting_Co1–C2_Å": 3.23, "bonded": "Co to 4 Co and 6 Si; C to 1 Co; N to 1 Co (×2)"}}, "at_the_top": {"bonds_to_the_slab_Å": {"Co1–Si(s)": [2.34, 2.39, 2.39, 2.39, 2.41, 2.42], "Co1–Co(s)": [2.61, 2.63, 2.64, 2.67], "C2–Co(s)": [2.2], "N5–Co(s)": [2.07]}, "own_bonds_Å": {"C2–N5": 1.45, "N5–C6": 1.48, "N5–C10": 1.48, "C10–C13": 1.52, "C13–N16": 1.49, "N16–C17": 1.48, "N16–C21": 1.48}, "bader_charge_e": -0.23, "bader_charges_e": {"Co1": -0.15, "C2": 0.02, "N5": -0.97, "C6": 0.3, "C10": 0.3, "C13": 0.29, "N16": -0.91, "C17": 0.29, "C21": 0.29}, "work_function_eV": {"clean": 5.09, "with_it": 3.47}, "d_band_centre_of_the_bonded_atoms_when_clean_eV": -1.32, "largest_move_of_a_slab_atom_Å": 0.28, "wavenumbers_cm-1": "86i 62 90 131 136 160 176 185 206 208 217 243 275 284 306 342 363 376 426 444 455 485 549 597 782 797 870 948 972 999 1021 1023 1066 1073 1086 1116 1136 1151 1175 1216 1239 1282 1298 1335 1373 1384 1394 1406 1412 1415 1421 1431 1431 1434 1442 1447 1454 2866 2872 2878 2891 2897 2933 2940 2953 2988 2998 3002 3006 3033 3036 3037", "structure_Å": "Co1 0.00 0.00 -0.01; C2 -1.04 -1.01 1.93; H3 -0.75 -2.00 2.31; H4 -0.29 -0.26 2.23; N5 -2.38 -0.64 2.33; C6 -3.09 -1.65 3.14; H7 -2.70 -1.64 4.18; H8 -4.17 -1.45 3.14; H9 -2.93 -2.65 2.70; C10 -2.41 0.69 2.98; H11 -1.78 1.35 2.36; H12 -1.92 0.59 3.96; C13 -3.81 1.28 3.12; H14 -4.08 1.33 4.19; H15 -4.55 0.65 2.61; N16 -3.96 2.65 2.55; C17 -2.96 3.57 3.15; H18 -3.19 4.59 2.83; H19 -3.01 3.52 4.25; H20 -1.95 3.33 2.80; C21 -5.30 3.11 2.98; H22 -5.37 3.09 4.09; H23 -6.07 2.45 2.56; H24 -5.48 4.13 2.63; Co(s) -0.62 1.76 -1.88; Co(s) 0.62 -1.76 -1.87; Si(s) 1.33 0.47 -1.95; Si(s) -1.31 -0.46 -1.90; Co(s) 2.52 0.87 -0.03; Co(s) -2.47 -0.82 0.26; Si(s) -1.91 1.44 -0.07; Si(s) -0.67 -2.32 -0.09; Si(s) 0.71 2.28 0.05; Si(s) 1.99 -1.35 0.01"}}, "run_times": ["a search for a fragment's poses with the learned potential PET-MAD (114 atoms): 1,295 s on 16 vCPUs (Intel Xeon).", "a search for a step's saddles with the learned potential PET-MAD (114 atoms): 3,327 s on 16 vCPUs (Intel Xeon).", "rev-vdW-DF2 search for a saddle and its ends in our DFT code, with the learned potential PET-MAD choosing the steps (114 atoms): 570 s on 16 vCPUs (AMD EPYC).", "rev-vdW-DF2 relaxation of a slab in our DFT code (90 atoms): 25 s on 16 vCPUs (AMD EPYC).", "rev-vdW-DF2 single point on a slab in our DFT code, with a search for lower electronic states, 3 runs (90 to 114 atoms): 59 to 470 s each on 16 vCPUs (AMD EPYC, Intel Xeon).", "r²SCAN+rVV10 single point on a slab in our DFT code, with a search for lower electronic states, 2 runs (90 to 114 atoms): 132 to 171 s each on 16 vCPUs (AMD EPYC).", "optB88-vdW single point on a slab in our DFT code, with a search for lower electronic states, 2 runs (90 to 114 atoms): 52 to 154 s each on 16 vCPUs (AMD EPYC, Intel Xeon).", "RPBE single point on a slab in our DFT code, with a search for lower electronic states, 2 runs (90 to 114 atoms): 38 to 40 s each on 16 vCPUs (AMD EPYC).", "searches for saddles and their ends with a learned potential, and not DFT (114 atoms): 73 s on one shared H100.", "rev-vdW-DF2 force constants of an adsorbate by finite differences in our DFT code, 4 runs (114 atoms): 699 to 1,374 s each on 16 vCPUs (AMD EPYC, Intel Xeon)."]}